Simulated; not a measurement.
{"formula": "Hg3SeS2", "space_group": "Cc", "property": "quasiparticle band gap", "method": {"name": "G₀W₀ from HSE06, without phonons or spin–orbit coupling", "program": "dft"}, "notes": ["Spin–orbit coupling on Hg can narrow the gap by tenths of an eV or more where its p or d states form a band edge, above all a degenerate one.", "The DFT code gives the quasiparticle levels, and our own scripts extrapolate them in plane waves and k-points and interpolate them onto a denser mesh of k-points."], "caution": "Some of these results are doubtful; see the notes after them.", "structure": {"cell": {"a": 7.319, "b": 12.686, "c": 7.314, "beta": 109.46}, "sites": [["Hg", "4a", 0, 0.0821, 0], ["Hg", "4a", 0.0131, 0.2441, 0.5035], ["Hg", "4a", 0.0138, 0.4093, 0.0145], ["Se", "4a", 0.3844, 0.0843, 0.1299], ["S", "4a", 0.3835, 0.2535, 0.632], ["S", "4a", 0.3836, 0.4171, 0.1302]], "relaxed_in": "r²SCAN+rVV10", "starting_structure": "a calculated one from the Alexandria database"}, "values": {"band_gap_eV": 0.24, "gap_type": "direct", "valence_top_at": "Γ", "conduction_bottom_at": "Γ", "least_direct_gap_eV": 0.24, "numerical_error_eV": 0.08, "quasiparticle_weight_at_valence_top": 0.73, "quasiparticle_weight_at_conduction_bottom": 0.76, "gap_between_the_same_states_in_HSE06_eV": 0.18, "gap_between_the_same_states_with_bare_exchange_eV": 5.1, "band_gap_with_spin_orbit_eV": null}, "ground_state": {"method": "r²SCAN+rVV10", "program": "dft", "energy_above_hull_meV_per_atom": 38, "band_gap_eV": 0.0, "band_gap_with_spin_orbit_eV": 0.0, "magnetic_order": "none"}, "notes_on_the_results": {"notes": ["On 36 k-points, with the screening and the empty bands cut off at 100 eV, G₀W₀'s gap is an unconverged 0.05 eV. Extrapolating the mesh, from 24 and 36 points, changes that by +0.07 eV. Extrapolating the basis, by runs with harder PAW files and cutoffs of up to 260 eV on a coarser mesh, and by a remainder that is fitted to higher cutoffs in small cells, changes it by +0.13 eV. The numerical error is about ±0.08 eV, mostly from the k-mesh.", "A gap as narrow as HSE06's screens too strongly, and one step of GW from it is unreliable.", "The gap with spin–orbit coupling isn't given. The coupling's effect is taken from r²SCAN's band edges, and without a hybrid the crystal has hardly any gap.", "The remaining notes are on the crystal's structure and ground state.", "The ground state's bands, in r²SCAN+rVV10, touch or overlap only slightly, and that functional can close a real gap."], "on_the_method": {"known_error": "We have no test from so narrow a gap in HSE06, and in our tests on six crystals whose gaps in r²SCAN are too narrow to start from, G₀W₀ from HSE06 without spin–orbit coupling was 0.1 to 0.5 eV wider than the measured gap."}}, "run_times": {"this_property": ["G₀W₀@HSE06 quasiparticle energies with their ground state, 3 runs (12 atoms): from 39 s (4 k-points, 1,629 bands, 165 eV screening cutoff) to 1.7 min (24 k-points, 815 bands, 100 eV screening cutoff) on 16 vCPUs (AMD EPYC), summing to 3.0 min.", "G₀W₀@HSE06 quasiparticle energies with their ground state, 2 runs (12 atoms): 59 s (4 k-points, 3,136 bands, 260 eV screening cutoff) and 72 s (36 k-points, 815 bands, 100 eV screening cutoff) on 60 vCPUs.", "G₀W₀@HSE06 quasiparticle energies with their ground state (12 atoms, 4 k-points, 815 bands, 100 eV screening cutoff): 59 s on 4 vCPUs (AMD EPYC).", "r²SCAN+rVV10 single point with band energies (12 atoms, 135 k-points, bands at 18 k-points): 16 s on 16 vCPUs (AMD EPYC).", "r²SCAN single point, 2 runs (12 atoms): 14 s (36 k-points) and 5.3 min (288 k-points) on 4 vCPUs.", "r²SCAN single point with band energies (12 atoms, 135 k-points, bands at 241 k-points): 4 s on one H100 GPU.", "r²SCAN single point with band energies, 2 runs (12 atoms, 135 k-points): 28 s (bands at 10 k-points) and 63 s (bands at 5 k-points) on 4 vCPUs.", "Together these used 3.6 vCPU-hours and 4 s of an H100."]}}